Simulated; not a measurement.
{"formula": "SrInSn3", "space_group": "Pnma", "property": "Mössbauer parameters", "of": {"nucleus": "119Sn"}, "method": {"name": "r²SCAN", "program": "dft", "known_error": "In our tests its isomer shifts missed 27 measured ones by 0.12 mm/s on average, and its splittings were typically a quarter off, and too large for tin(II)."}, "notes": ["The parameters are for atoms at rest. Velocities are for the γ ray of 23.87 keV. The splitting has the sign of eQVzz, for the excited level's tabulated quadrupole moment Q of −132 mb (Stone, IAEA, INDC(NDS)-0833, 2021). A site's number counts its element's sites in the structure's order.", "The isomer shift is against CaSnO₃ or SnO₂, from the density at the nucleus by a straight line that is fitted to the measured shifts of 27 sites. How well it ranks similar crystals hasn't been tested.", "Spin–orbit coupling is left out, which can move the gradients at and beside In and Sn. In our tests it moved some heavy elements' by next to nothing, and Bi's in Bi₂Se₃ by over half.", "The remaining notes are on the crystal's structure and ground state.", "r²SCAN puts grey tin, the reference for Sn, about 0.1 eV per atom too far below white tin, the metal (against the real difference in Mehl et al., arXiv:2010.07168). So a metal's formation energy can be about 0.1 eV too high for each Sn atom, as our fit to measured intermetallics also finds, with a wide scatter. That changes its energy above the hull only where elemental Sn is a competing phase."], "structure": {"cell": {"a": 6.847, "b": 12.976, "c": 6.825}, "sites": [["Sr", "4a", 0, 0, 0], ["In", "4c", 0.1788, 0.25, 0.1548], ["Sn", "4c", 0.3616, 0.25, 0.6648], ["Sn", "8d", -0.0161, 0.6125, 0.5037]], "relaxed_in": "r²SCAN", "starting_structure": "a calculated one from the Alexandria database"}, "values": {"sites": {"Sn1": {"isomer_shift_mm_per_s": 2.64, "quadrupole_splitting_mm_per_s": -0.67, "Vzz_1e21_V_per_m2": 7.72, "asymmetry": 0.51, "Vzz_axis": "at 85° to its shortest bond (to In)"}, "Sn2": {"isomer_shift_mm_per_s": 2.39, "quadrupole_splitting_mm_per_s": -0.68, "Vzz_1e21_V_per_m2": 8.17, "asymmetry": 0.19, "Vzz_axis": "towards a neighbouring Sn"}}, "mean_isomer_shift_mm_per_s": 2.47}, "ground_state": {"method": "r²SCAN", "program": "dft", "energy_above_hull_meV_per_atom": 116, "magnetic_order": "none"}, "notes_on_the_results": {"notes": ["By Löwdin's projections, Sn1's valence shell holds 1.54 s and 2.42 p electrons, of which the p orbital along the axis of Vzz holds 0.73 electrons, and the two across it 0.85 each on average; Sn2's valence shell holds 1.46 s and 2.67 p electrons, of which the p orbital along the axis of Vzz holds 0.79 electrons, and the two across it 0.94 each on average. These counts move charge from anions to cations, so they compare only between sites with like neighbours, and to about 0.03 electron. In our tests an imbalance of under 0.2 electron followed the gradient poorly. In a few test crystals an s electron was worth about +3.6 mm/s of shift, and a p electron −0.4."]}, "run_times": {"this_property": ["r²SCAN single point with electric field gradients, 2 runs (20 atoms): 23 s (150 k-points) and 36 s (320 k-points) on 16 vCPUs (Intel Xeon).", "r²SCAN single point (20 atoms, 150 k-points): 34 s on 16 vCPUs (Intel Xeon).", "Together these used 25 vCPU-minutes."]}}